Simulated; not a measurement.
{"formula": "Eu3Ag2In9", "space_group": "Immm", "property": "relaxed structure and formation energy", "method": {"name": "r²SCAN", "program": "dft", "known_error": "On alloys and other crystals with few anions or none in our tests, it missed measured formation enthalpies by 0.05 eV per atom and volumes by 1.5% on average. Its competing phases and elements may have used one too. Put on one zero, their energies agreed within 0.13 meV per atom in nine of ten, but about one magnetic run in fifty ended in another state."}, "notes": ["A learned potential took the relaxation's first steps, and DFT finished it. No distortion of lower symmetry was looked for, except any that an order of spins or orbitals brings, so the crystal may be unstable against one.", "The hull is built from a list of measured and predicted phases of these elements, in the same method. Most of those were relaxed by a learned potential and then loosely by DFT, which in a few left the potential's cell as it was.", "In our tests the cohesive energies of 22 transition metals missed by 0.4 eV per atom on average, and a compound carries its elements' errors in proportion.", "The states at the Fermi level are averaged over about 0.1 eV.", "A label such as Eu1 counts that element's sites, in the structure's order.", "The formation energy is relative to distorted bcc Eu (antiferromagnetic in r²SCAN), fcc Ag and tetragonal In.", "Our list of phases has no other structure of this formula, so none was compared.", "r²SCAN puts Eu's filled 4f levels too high, which narrows the gap of a compound of divalent Eu or closes it, and its volume can be 5% too small.", "r²SCAN can choose the wrong magnetic order in a metal."], "caution": "Some of these results are doubtful; see the notes after them.", "values": {"formation_energy_eV_per_atom": -0.447, "energy_above_hull_meV_per_atom": 0, "cohesive_energy_eV_per_atom": 2.87, "band_gap_eV": 0.0, "states_at_fermi_level_per_eV_per_atom": 0.29, "unenhanced_sommerfeld_coefficient_mJ_per_K2_per_mol_of_atoms": 0.69, "density_g_per_cm3": 7.93, "volume_Å3_per_atom": 25.51, "magnetic_order": "antiferromagnetic", "kind_of_order_is_decided_in_this_method": false, "net_moment_μB_per_formula_unit": 0.0, "dimensions_of_bonding": 3, "is_polar": false, "nearest_neighbours_Å": {"In–In": 2.86, "Ag–In": 2.89, "Eu–Ag": 3.37, "Eu–In": 3.42}, "neighbours": {"Eu1": "12 In (8 at 3.49 and 4 at 3.63 Å), 4 Ag at 4.18 Å and 2 Eu at 4.20 Å", "Eu2": "2 Ag at 3.37 Å, 14 In at 3.42 to 3.98 Å and 1 Eu at 4.20 Å", "Ag": "8 In (2 at 2.89, 2 at 3.08 and 4 at 3.12 Å) and 2 Eu at 3.37 Å", "In1": "4 In at 3.04 Å, 4 Ag at 3.08 Å and 4 Eu at 3.65 Å [cuboctahedron]", "In2": "4 In (2 at 2.89, 1 at 3.02 and 1 at 3.04 Å), 2 Ag at 3.12 Å and 4 Eu (2 at 3.42, 1 at 3.63 and 1 at 3.78 Å)", "In3": "4 In (1 at 2.86, 2 at 2.89 and 1 at 3.02 Å), 1 Ag at 2.89 Å and 4 Eu at 3.49 Å"}, "shortest_distances_of_other_pairs_Å": {"Ag–Ag": 3.87}, "lowest_mixture_of_other_formulas": [{"formula": "EuAgIn4", "space_group": "Cmcm", "share_of_atoms": 0.536, "formation_energy_eV_per_atom": -0.364, "structure_is_by_analogy": true}, {"formula": "EuIn2", "space_group": "P6_3/mmc", "share_of_atoms": 0.348, "formation_energy_eV_per_atom": -0.647, "structure_is_from": "the Materials Project"}, {"formula": "EuAg6In6", "space_group": "Immm", "share_of_atoms": 0.116, "formation_energy_eV_per_atom": -0.218, "structure_is_by_analogy": true}], "energy_above_that_mixture_meV_per_atom": -2}, "structure": {"cell": {"a": 4.789, "b": 10.713, "c": 13.919}, "sites": [["Eu", "2a", 0, 0, 0], ["Eu", "4i", 0, 0, 0.3018], ["Ag", "4h", 0, 0.1807, 0.5], ["In", "2d", 0.5, 0, 0.5], ["In", "8l", 0, 0.2845, 0.1416], ["In", "8l", 0, 0.3667, 0.3492]], "relaxed_in": "r²SCAN", "before_relaxation": {"source": "a calculated one from the Open Quantum Materials Database", "space_group": "Immm", "cell": {"a": 4.835, "b": 10.682, "c": 13.919}, "sites": [["Eu", "2a", 0, 0, 0], ["Eu", "4i", 0, 0, 0.3], ["Ag", "4h", 0, 0.1733, 0.5], ["In", "2d", 0.5, 0, 0.5], ["In", "8l", 0, 0.2848, 0.1429], ["In", "8l", 0, 0.3665, 0.3507]]}}, "notes_on_the_results": {"notes": ["The relaxed crystal is itself among the listed phases, one from OQMD.", "The magnetic order is undecided, since the lowest states are too close to rank with confidence.", "Its electrons could fill whole bands, but these overlap the next by at least 0.87 eV."]}, "run_times": {"relaxation_and_ground_state": ["r²SCAN single point (14 atoms, 45 k-points, spin-polarised): 29 s on 4 vCPUs (AMD EPYC).", "r²SCAN single point, 18 runs (spin-polarised): from 13 s (14 atoms, 135 k-points, light settings) to 90 s (14 atoms, 320 k-points) on 16 vCPUs (AMD EPYC), summing to 12 min.", "r²SCAN relaxation (14 atoms, 135 k-points, spin-polarised, 5 steps): 45 s on 16 vCPUs (AMD EPYC).", "r²SCAN single point with band energies (28 atoms, 160 k-points, bands at 111 k-points, spin-polarised): 4.3 min on 16 vCPUs (AMD EPYC).", "Together these used 4.6 vCPU-hours."]}}